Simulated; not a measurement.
{"subject": "A step of wet etching: the In–N bond of In(OH)₂(H₂O)–NHIn(OH)₂(H₂O), attacked in water by HF with H₃O⁺, with 3 further water molecules", "context": "The cluster is a free molecule that stands for one site of InN, with no lattice to hold it. A metal starts with at most four neighbours here, fewer than it has in many solids, and so may react far more easily than its film. Its levels include its uptake of water, which is taken to be fast, so they aren't like for like with a nonmetal's. It can take up only the case's own few waters, which it shares with any second metal, so it may still have too few. The etchant is met in acidified HF. Clusters and etchants are crossed systematically, so this needn't be a workable etch, and one step's rate isn't a film's etch rate.", "cluster_smiles": "[OH][In]([OH])(<-[OH2])[NH:2][In:1]([OH])([OH])<-[OH2]", "etchant_smiles": "[FH:3].[OH3+]", "numbered_atoms": "1 is the centre, 2 leaves it, and 3 or an atom like it attacks. Protons on N, O, S and halogens are free to move, so the names are of the starting forms.", "total_charge": 1, "method": {"search": "A learned potential (OrbMol-v2), with a correction for the solvent that we fitted to DFT, searched at random for the complexes, intermediates and saddles, with protons passing directly or by way of the other molecules. It kept only paths on which the named etchant breaks the named bond, though a water may bind the centre too, and which leave the cluster's other bonds whole. So an attack by another of the molecules, on another bond or on a capping group may be faster. It also left out structures with a further bridge to a metal, which can be much lower. Most of that search ran on a quicker network that we taught to copy the potential, which then refined the lowest. A second search tried more of the waters on each metal, and other ways of sharing them and their protons, at the minima and saddles of the likelier paths, and a third did so again at those that then seemed to decide the barrier. DFT converged those that seemed clearly lower, and ωB97M-V chose among them. B3LYP-D4 binds each of a metal's ligands about 10 kJ/mol more weakly than ωB97M-V. That, and its liking for H₃O⁺, were then allowed for in choosing those forms, the paths and the side wells. All structures are closed shells, so no path by way of radicals, or of the solid's own electrons and holes, was searched.", "structures_and_vibrations": "B3LYP-D4 in PySCF, in a C-PCM continuum of water with SMD's radii (but at least 2 Å for metals), then converged the lowest candidates, followed each saddle downhill to both its ends by relaxations in short steps, and gave the vibrations, by differences of its forces. Its basis is def2-SVP on H to F, and def2-TZVP on heavier atoms without the main groups' f functions, with diffuse functions on N, chalcogens and halogens. Every structure, vibration and energy here is from DFT or beyond. ", "energies": "Final energies are single points by PySCF, in the def2-TZVPD basis with density fitting, in SMD's continuum of water at 25 °C, with SMD18's radii for Br and I and at least 2 Å for each metal. Elements past Kr have def2's scalar-relativistic core potentials, and there is no other relativity, no spin–orbit coupling and no counterpoise correction. The second continuum is C-PCM, with 1.2 times the van der Waals radii (1.32 Å for H, and at least 2.4 Å for metals) and no surface tensions. The values in a vacuum are on the same structures. There most ions with two or more negative charges don't bind their last electrons, which only the basis holds in. CCSD(T) is a composite estimate of its basis limit in a vacuum, with ωB97M-V's solvation energy added: Hartree–Fock in quadruple zeta, MP2's correlation extrapolated from triple and quadruple zeta (both by PySCF), and Psi4's DLPNO-CCSD(T) less its local MP2 in triple zeta, with its normal cut-offs, but for a tight one on pairs and looser ones on triples. The bases are jun-cc-pV(n+d)Z for H, B to F and Al to Cl, cc-pwCVnZ for the d block, and aug-cc-pwCVnZ less its highest diffuse shell for the heavier p block, with core potentials from Cu on. The d block's outer cores and the heavier p block's d shells are correlated, and other cores are frozen. On 14 small reactions of ours, the local approximation was 0.014 eV (0.6% of their mean size) from canonical CCSD(T) on average, and at most 0.04 eV (3%), and bound every complex a little too weakly.", "charges_and_bond_orders": "Charges, Wiberg's bond orders (both in intrinsic atomic orbitals) and frontier levels are ωB97M-V's in SMD. Atoms are numbered by their lines in that point's own structure, and angles are in degrees.", "free_energies": "A free energy adds to each method's energy the zero-point and thermal terms of a rigid rotor and harmonic oscillator, with Grimme's free-rotor entropy for soft modes, at 1 mol/L. Each state is the lowest arrangement that was found for it, with no symmetry number or entropy of conformers, so values are for one bond. Changes of conformer and of hydrogen bonds, the moves of protons away from an intermediate's centre or within the reactants' and products' complexes, and a metal's uptake of water are all taken to be fast.", "barriers_and_rates": "The barrier is the largest rise in free energy along the path, from the separate reactants, their complex, or any intermediate that is reached before that rise's top. B3LYP-D4, with estimated thermal terms, judges which minima off the path are so reached. But where such a minimum seemed deep enough to raise the barrier, and its way in lay within about 30 kJ/mol of that top, ωB97M-V at 25 °C settles it for all methods. Every method's barrier is along the path that is lowest by ωB97M-V, which needn't be its own lowest. Rates are Eyring's, with no tunnelling or recrossing. The continuum is that of pure water at 25 °C at every temperature, which is a rough stand-in for a hot or concentrated bath, and its own entropy is counted in the energy. Bringing molecules together costs a gas's entropy here, so a barrier from the separate reactants probably grows too fast with temperature, by roughly 15 kJ/mol in 100 K, and these rates give no reliable activation energy."}, "known_errors": "These calculations missed their check against measurements, in every method. On 31 measured rates of molecules in water, ωB97M-V's barriers are 13 kJ/mol (17%) off on average, which is over a hundredfold in rate. It orders 49 of 53 clearly different pairs of molecules' rates rightly, but its differences are about as far off as the measured ones are large. Against 19 etch rates of Si, Ge and their compounds, each taken as one site's barrier, it's 27 kJ/mol (30%) off, and orders only 16 of 21 clear pairs rightly, so it doesn't predict selectivities. Its 22 activation energies are 30 kJ/mol (51%) too low on average. No molecule tested an oxidation, fluoride's attack on Si, or any bond of Si or Ge but Si–O, and nothing tested HfO₂, ZrO₂, a low-k film or any III–V compound but AlN. For metals, ωB97M-V's barriers are 15 kJ/mol (29%) too low on average for eight exchanges on dissolved Al and Ga. Against nine etch rates of metals' oxides they are 44 (54%) too low, and order only 8 of 14 clear pairs rightly. In our own tests, three new searches in place of the one, with an earlier and less thorough way of following them up, moved 102 barriers by 4 kJ/mol (6%) on average, 13 of them by over 10, and by at most 26. Converging and vibrating the structures again in a triple-zeta basis on every atom moved 21 smaller cases' barriers by 1.2 kJ/mol (1.4%) on average, and by at most 4. The forces leave out the grid's response. Adding it, on a finer grid, moved 34 structures' free energies by 0.3 kJ/mol on average (0.4% of a typical barrier), and by at most 3.", "separate_reactants": {"about": "The zero of every level is the cluster alone at 1 mol/L, and the etchant together with its waters at 1 mol/L, each in the continuum. That leaves out the coming together of HF and H₃O⁺ from a dilute bath, whose free energy is +21 kJ/mol by ωB97M-V at 1 mol/L, from three waters round each. The cluster's form has NH₂(In)(In) and OH(In) in place of the named form's NH(In)(In) and OH₂(In), since none was found that is clearly lower by ωB97M-V. Its metal has taken up no more water there, so the other levels include any that it then binds.", "cluster": {"centre": "In6", "centre's_charge": 1.61, "centre's_neighbours": [{"atoms": "In6–N5", "group": "NH₂(In), which leaves", "length_ang": 2.187, "bond_order": 0.46, "charge": -1.01, "hydrogen_bonds_accepted": 0}, {"atoms": "In6–O7", "group": "OH", "length_ang": 2.103, "bond_order": 0.48, "charge": -0.92, "hydrogen_bonds_accepted": 1, "angle_from_the_leaving_atom": 97}, {"atoms": "In6–O8", "group": "OH", "length_ang": 2.077, "bond_order": 0.54, "charge": -0.97, "hydrogen_bonds_accepted": 1, "angle_from_the_leaving_atom": 99}, {"atoms": "In6–O9", "group": "OH", "length_ang": 2.053, "bond_order": 0.62, "charge": -0.98, "hydrogen_bonds_accepted": 0, "angle_from_the_leaving_atom": 119}], "highest_filled_eV": -10.499, "lowest_empty_eV": -0.056}, "etchant_with_its_waters": {"molecules": "HF + H₃O⁺ + 3 H₂O", "highest_filled_eV": -12.274, "imaginary_modes_counted_as_real_per_cm": ["30i"]}}, "mechanism": "binding first: the metal takes a new group, beside its waters or in place of one, and the bond breaks afterwards", "lowest_path_found": [{"point": "the reactants' complex", "molecules": "In₂H₁₇NO₉²⁺ + F⁻ + H₂O", "free_energy_at_25_C_kJ_per_mol": {"ωB97M-V": -128.6, "PBE0-D3(BJ)": -108.1, "r²SCAN-D4": -126.9, "LC-ωPBE-D3(BJ)": -119.3, "ωB97M-V in C-PCM": -147.5}, "energy_without_thermal_terms_by_ωB97M-V_kJ_per_mol": -208.5, "centre": "In6", "centre's_charge": 1.59, "centre's_neighbours": [{"atoms": "In6–N5", "group": "NH₂(In), which leaves", "length_ang": 2.194, "bond_order": 0.45, "charge": -1.01, "hydrogen_bonds_accepted": 0}, {"atoms": "In6–O7", "group": "OH", "length_ang": 2.105, "bond_order": 0.5, "charge": -0.93, "hydrogen_bonds_accepted": 1, "angle_from_the_leaving_atom": 92}, {"atoms": "In6–O8", "group": "OH₂", "length_ang": 2.237, "bond_order": 0.31, "charge": -0.74, "hydrogen_bonds_accepted": 0, "angle_from_the_leaving_atom": 88}, {"atoms": "In6–O11", "group": "OH₂", "length_ang": 2.295, "bond_order": 0.26, "charge": -0.71, "hydrogen_bonds_accepted": 0, "angle_from_the_leaving_atom": 96}, {"atoms": "In6–O13", "group": "OH₂", "length_ang": 2.216, "bond_order": 0.33, "charge": -0.77, "hydrogen_bonds_accepted": 0, "angle_from_the_leaving_atom": 101}, {"atoms": "In6–O14", "group": "OH₂", "length_ang": 2.285, "bond_order": 0.27, "charge": -0.7, "hydrogen_bonds_accepted": 0, "angle_from_the_leaving_atom": 171}]}, {"point": "saddle 1", "what": "Between the two ends of its descents, In6–F10 forms.", "unstable_mode_per_cm": "97i", "that_mode_mostly_changes": ["In6–F10"], "free_energy_at_25_C_kJ_per_mol": {"ωB97M-V": -101.6, "PBE0-D3(BJ)": -65.9, "r²SCAN-D4": -97.4, "LC-ωPBE-D3(BJ)": -81.9, "ωB97M-V in C-PCM": -124.5}, "energy_without_thermal_terms_by_ωB97M-V_kJ_per_mol": -178.5, "centre": "In6", "centre's_charge": 1.55, "centre's_neighbours": [{"atoms": "In6–N5", "group": "NH₂(In), which leaves", "length_ang": 2.155, "bond_order": 0.5, "charge": -0.98, "hydrogen_bonds_accepted": 0}, {"atoms": "In6–O7", "group": "OH", "length_ang": 2.054, "bond_order": 0.6, "charge": -0.98, "hydrogen_bonds_accepted": 0, "angle_from_the_leaving_atom": 176}, {"atoms": "In6–O8", "group": "OH₂", "length_ang": 2.311, "bond_order": 0.26, "charge": -0.76, "hydrogen_bonds_accepted": 0, "angle_from_the_leaving_atom": 100}, {"atoms": "In6–O9", "group": "OH₂", "length_ang": 2.373, "bond_order": 0.22, "charge": -0.72, "hydrogen_bonds_accepted": 0, "angle_from_the_leaving_atom": 87}, {"atoms": "In6–F10", "group": "F", "length_ang": 2.642, "bond_order": 0.13, "charge": -0.69, "hydrogen_bonds_accepted": 2, "angle_from_the_leaving_atom": 80}, {"atoms": "In6–O13", "group": "OH₂", "length_ang": 2.383, "bond_order": 0.22, "charge": -0.75, "hydrogen_bonds_accepted": 0, "angle_from_the_leaving_atom": 89}, {"atoms": "In6–O14", "group": "OH₂", "length_ang": 2.355, "bond_order": 0.24, "charge": -0.75, "hydrogen_bonds_accepted": 0, "angle_from_the_leaving_atom": 83}]}, {"point": "intermediate 1", "what": "an intermediate with the bond whole, and a new group other than water on the metal", "molecules": "In₂H₁₇NO₉F⁺ + H₂O", "free_energy_at_25_C_kJ_per_mol": {"ωB97M-V": -138.1, "PBE0-D3(BJ)": -109.5, "r²SCAN-D4": -136.1, "LC-ωPBE-D3(BJ)": -123.6, "ωB97M-V in C-PCM": -168.8}, "energy_without_thermal_terms_by_ωB97M-V_kJ_per_mol": -215.0, "centre": "In6", "centre's_charge": 1.59, "centre's_neighbours": [{"atoms": "In6–N5", "group": "NH₂(In), which leaves", "length_ang": 2.184, "bond_order": 0.46, "charge": -1.0, "hydrogen_bonds_accepted": 0}, {"atoms": "In6–O7", "group": "OH", "length_ang": 2.129, "bond_order": 0.46, "charge": -0.94, "hydrogen_bonds_accepted": 1, "angle_from_the_leaving_atom": 90}, {"atoms": "In6–O8", "group": "OH₂", "length_ang": 2.304, "bond_order": 0.26, "charge": -0.74, "hydrogen_bonds_accepted": 0, "angle_from_the_leaving_atom": 86}, {"atoms": "In6–F10", "group": "F", "length_ang": 2.066, "bond_order": 0.44, "charge": -0.72, "hydrogen_bonds_accepted": 0, "angle_from_the_leaving_atom": 167}, {"atoms": "In6–O12", "group": "OH₂", "length_ang": 2.336, "bond_order": 0.24, "charge": -0.72, "hydrogen_bonds_accepted": 0, "angle_from_the_leaving_atom": 88}, {"atoms": "In6–O14", "group": "OH₂", "length_ang": 2.26, "bond_order": 0.29, "charge": -0.76, "hydrogen_bonds_accepted": 0, "angle_from_the_leaving_atom": 101}]}, {"point": "saddle 2", "what": "Between the two ends of its descents, In6–N5 breaks and H21 moves from O8 to N5.", "unstable_mode_per_cm": "153i", "that_mode_mostly_changes": ["N5–H21", "N5–In6"], "free_energy_at_25_C_kJ_per_mol": {"ωB97M-V": -59.2, "PBE0-D3(BJ)": -43.8, "r²SCAN-D4": -62.9, "LC-ωPBE-D3(BJ)": -48.0, "ωB97M-V in C-PCM": -74.2}, "energy_without_thermal_terms_by_ωB97M-V_kJ_per_mol": -144.8, "centre": "In6", "centre's_charge": 1.63, "centre's_neighbours": [{"atoms": "In6–N5", "group": "NH₂(In), which leaves", "length_ang": 2.98, "bond_order": 0.11, "charge": -1.01, "hydrogen_bonds_accepted": 1}, {"atoms": "In6–O7", "group": "OH", "length_ang": 2.116, "bond_order": 0.45, "charge": -0.86, "hydrogen_bonds_accepted": 2, "angle_from_the_leaving_atom": 83}, {"atoms": "In6–O8", "group": "OH₂", "length_ang": 2.252, "bond_order": 0.28, "charge": -0.73, "hydrogen_bonds_accepted": 0, "angle_from_the_leaving_atom": 61}, {"atoms": "In6–O9", "group": "OH₂", "length_ang": 2.244, "bond_order": 0.3, "charge": -0.73, "hydrogen_bonds_accepted": 0, "angle_from_the_leaving_atom": 77}, {"atoms": "In6–F10", "group": "F", "length_ang": 2.048, "bond_order": 0.47, "charge": -0.71, "hydrogen_bonds_accepted": 0, "angle_from_the_leaving_atom": 156}, {"atoms": "In6–O13", "group": "OH", "length_ang": 2.097, "bond_order": 0.49, "charge": -0.91, "hydrogen_bonds_accepted": 1, "angle_from_the_leaving_atom": 94}], "other_changing_bonds": [{"atoms": "N5–H21", "length_ang": 1.786, "bond_order": 0.11}]}, {"point": "the products' complex", "molecules": "InH₁₂NO₅²⁺ + InH₇O₅F⁻", "free_energy_at_25_C_kJ_per_mol": {"ωB97M-V": -155.2, "PBE0-D3(BJ)": -126.4, "r²SCAN-D4": -160.0, "LC-ωPBE-D3(BJ)": -145.4, "ωB97M-V in C-PCM": -191.2}, "energy_without_thermal_terms_by_ωB97M-V_kJ_per_mol": -213.0, "centre": "In6", "centre's_charge": 1.59, "centre's_neighbours": [{"atoms": "In6–N5", "group": "NH₃(In), which leaves", "length_ang": 6.308, "bond_order": 0, "charge": -0.81, "hydrogen_bonds_accepted": 0}, {"atoms": "In6–O7", "group": "OH", "length_ang": 2.134, "bond_order": 0.43, "charge": -0.92, "hydrogen_bonds_accepted": 1}, {"atoms": "In6–O8", "group": "OH", "length_ang": 2.122, "bond_order": 0.43, "charge": -0.92, "hydrogen_bonds_accepted": 1}, {"atoms": "In6–O9", "group": "OH", "length_ang": 2.137, "bond_order": 0.43, "charge": -0.91, "hydrogen_bonds_accepted": 1}, {"atoms": "In6–F10", "group": "F", "length_ang": 2.083, "bond_order": 0.42, "charge": -0.73, "hydrogen_bonds_accepted": 0}, {"atoms": "In6–O12", "group": "OH₂", "length_ang": 2.352, "bond_order": 0.23, "charge": -0.72, "hydrogen_bonds_accepted": 0}, {"atoms": "In6–O14", "group": "OH₂", "length_ang": 2.352, "bond_order": 0.23, "charge": -0.72, "hydrogen_bonds_accepted": 0}]}], "barrier": {"at_25_C_kJ_per_mol": {"ωB97M-V": 78.9, "PBE0-D3(BJ)": 65.7, "r²SCAN-D4": 73.2, "LC-ωPBE-D3(BJ)": 75.6, "ωB97M-V in C-PCM": 94.5}, "range_over_the_methods_kJ_per_mol": 28.8, "that_range_as_percent_of_ωB97M-V's_barrier": 37, "by_ωB97M-V_it_runs": "from intermediate 1 to saddle 2", "its_parts_by_ωB97M-V_kJ_per_mol": {"energy_in_a_vacuum": 67.3, "the_continuum": 3.0, "zero_point_energy": 2.0, "thermal_enthalpy": -6.3, "minus_T_times_entropy": 12.9}, "the_same_rise_by_the_structures'_B3LYP-D4_kJ_per_mol": 68.3}, "rates": [{"celsius": 25, "barrier_by_ωB97M-V_kJ_per_mol": 78.9, "log10_of_the_rate_per_second_with_1_mol_per_L_of_etchant_with_its_parts_together": {"ωB97M-V": -1.0, "PBE0-D3(BJ)": 1.3, "r²SCAN-D4": 0.0, "LC-ωPBE-D3(BJ)": -0.4, "ωB97M-V in C-PCM": -3.8}}, {"celsius": 80, "barrier_by_ωB97M-V_kJ_per_mol": 81.0, "log10_of_the_rate_per_second_with_1_mol_per_L_of_etchant_with_its_parts_together": {"ωB97M-V": 0.9, "PBE0-D3(BJ)": 2.8, "r²SCAN-D4": 1.7, "LC-ωPBE-D3(BJ)": 1.4, "ωB97M-V in C-PCM": -1.4}}], "net_reaction": {"about": "That bond's reaction with the neutral reagent, between separate molecules in the continuum with no explicit water, each at 1 mol/L but for water, which is pure. The form of [OH][In]([OH])(<-[OH2])[NH][In]([OH])([OH])<-[OH2] that is used has NH₂(In)(In) and OH(In) in place of the named form's NH(In)(In) and OH₂(In), since none was found that is clearly lower by ωB97M-V. The form of [NH2][In]([OH])([OH])<-[OH2] that is used has NH₃(In) and OH(In) in place of the named form's NH₂(In) and OH₂(In), since none was found that is clearly lower by ωB97M-V. Against eight measured equilibria, ωB97M-V's net reactions are 28 kJ/mol (109%) too favourable for the four in which HF replaces a borate's OH, and 6 (47%) off on average for the rest. Against the NBS tables (Wagman et al., J. Phys. Chem. Ref. Data 11, Suppl. 2, 1982), ωB97M-V in SMD hydrates a lone HF 14 kJ/mol (43%) too weakly, and a water 4 kJ/mol (16%) too strongly, which by itself makes the side with HF too high.", "smiles": "F + [OH][In]([OH])(<-[OH2])[NH][In]([OH])([OH])<-[OH2] >> [NH2][In]([OH])([OH])<-[OH2] + [OH][In]([OH])(<-[OH2])[F]", "free_energy_at_25_C_kJ_per_mol": {"ωB97M-V": -48.1, "PBE0-D3(BJ)": -40.7, "r²SCAN-D4": -46.2, "LC-ωPBE-D3(BJ)": -49.3, "CCSD(T)": -46.6, "ωB97M-V in C-PCM": -39.7}, "energy_without_thermal_terms_by_ωB97M-V_kJ_per_mol": -21.3}, "starts_in_the_search": 10164, "series": ["M(OH)₂(H₂O)–NHM(OH)₂(H₂O), in which what changes is the element M", "In(OH)₂(H₂O)–NHIn(OH)₂(H₂O) with each etchant"], "structures_ang": {"the separate cluster": ["O -2.229 1.832 -2.469", "In -0.984 1.252 -0.965", "O -0.206 2.539 0.424", "O -2.220 -0.074 0.320", "N 0.563 -0.207 -1.372", "In 1.303 -1.024 0.517", "O -0.541 -1.756 1.215", "O 1.794 0.762 1.458", "O 2.682 -2.544 0.463", "H -2.648 2.674 -2.230", "H 0.494 2.023 0.883", "H -1.608 -0.803 0.740", "H -2.925 -0.537 -0.162", "H 0.206 -0.956 -1.974", "H -0.545 -1.877 2.176", "H 1.962 0.624 2.402", "H 3.574 -2.164 0.467", "H 1.327 0.236 -1.892"], "the reactants' complex": ["O -0.916 2.179 -3.779", "In -0.546 0.982 -2.155", "O -2.644 1.424 -1.254", "O -1.022 -1.057 -2.230", "N 0.149 1.627 -0.216", "In -0.335 0.176 1.356", "O -2.400 0.552 1.191", "O 1.862 -0.111 1.661", "O 1.628 0.443 -2.624", "F 2.873 -0.467 -0.612", "O -0.130 1.658 3.096", "O 1.938 -2.889 -0.323", "O -0.433 -1.712 0.200", "O -0.508 -1.265 3.122", "H -0.133 2.198 -4.351", "H -2.661 1.046 -0.306", "H 0.436 -2.192 0.113", "H -0.718 -1.519 -0.762", "H -0.297 2.518 0.021", "H -2.925 -0.230 1.419", "H 2.074 -0.893 2.195", "H 1.714 -0.207 -3.339", "H 2.132 0.061 -1.830", "H 2.411 -3.316 0.407", "H 2.319 -0.244 0.758", "H -0.844 2.319 3.119", "H 1.155 1.813 -0.240", "H 2.399 -2.019 -0.463", "H -3.369 0.995 -1.734", "H 0.698 2.168 3.083", "H -1.967 -1.171 -2.409", "H -1.102 -2.014 2.945", "H -0.837 -0.854 3.939"], "saddle 1": ["O 2.063 -0.617 3.330", "In 1.187 -0.196 1.499", "O 0.410 -2.122 0.975", "O 3.151 -0.779 0.338", "N 0.435 0.778 -0.308", "In -1.283 -0.051 -1.313", "O -2.912 -0.744 -2.355", "O -2.022 -1.502 0.327", "O -0.265 0.615 -3.350", "F -2.443 1.062 0.783", "O -0.612 0.799 2.504", "O 2.385 1.842 1.791", "O -2.193 2.144 -1.499", "O 0.154 -1.886 -1.649", "H 2.015 -1.571 3.489", "H -1.177 -1.844 0.755", "H 2.959 -1.244 -0.494", "H 3.695 -0.015 0.083", "H 0.228 1.755 -0.086", "H 0.236 -0.111 -3.758", "H -2.396 -0.830 0.930", "H -1.387 0.931 1.862", "H -0.915 0.881 -4.022", "H 2.807 1.879 2.665", "H -3.032 -0.206 -3.151", "H -0.960 0.310 3.266", "H 1.194 0.810 -0.994", "H 1.822 2.633 1.748", "H 0.727 -2.835 1.547", "H -1.520 2.840 -1.575", "H -2.434 2.099 -0.538", "H 0.366 -2.189 -0.717", "H -0.282 -2.636 -2.084"], "intermediate 1": ["O -1.230 1.495 -3.255", "In -0.387 0.900 -1.456", "O -2.334 1.252 -0.319", "O -0.509 -1.239 -1.707", "N 0.586 0.767 0.488", "In -0.211 -0.670 1.926", "O -1.980 0.500 2.109", "O 1.678 -1.907 1.466", "O 1.774 0.718 -2.412", "F -0.534 -1.985 3.487", "O 0.081 3.224 -1.305", "O 1.043 0.423 3.566", "O 2.016 -1.779 -1.202", "O -1.216 -2.149 0.543", "H -1.266 0.731 -3.850", "H -2.288 0.936 0.661", "H -0.958 -1.506 -2.522", "H 1.049 -1.738 -1.474", "H 0.541 1.689 0.932", "H -2.706 0.001 2.511", "H 1.599 -2.832 1.750", "H 2.384 1.420 -2.132", "H 2.144 -0.121 -2.050", "H 0.769 0.171 4.464", "H 1.863 -1.935 0.484", "H -0.164 3.627 -0.456", "H 1.582 0.588 0.336", "H 0.979 1.392 3.538", "H -3.096 0.808 -0.721", "H -0.404 3.730 -1.978", "H 2.393 -2.553 -1.647", "H -2.180 -2.114 0.647", "H -1.018 -1.846 -0.423"], "saddle 2": ["O -0.079 1.180 -3.722", "In -0.063 0.849 -1.704", "O -2.150 0.511 -1.045", "O 0.028 -1.407 -2.025", "N 1.281 0.700 -0.096", "In -0.229 -1.151 1.686", "O -1.774 0.276 1.457", "O 1.049 0.458 2.606", "O 1.760 -2.172 1.493", "F -0.684 -2.081 3.453", "O -0.510 3.029 -1.110", "O -1.038 2.846 1.478", "O -0.879 -2.381 0.117", "O 2.505 -2.266 -1.055", "H -0.109 2.133 -3.897", "H -2.107 0.383 -0.022", "H -0.431 -1.742 -2.811", "H -0.494 -3.264 0.222", "H 1.713 1.627 -0.011", "H -2.548 0.033 1.987", "H 1.267 0.797 1.688", "H 2.476 -1.743 1.990", "H 2.074 -2.231 0.539", "H -1.773 3.388 1.802", "H 0.509 1.150 3.026", "H -1.267 3.409 -1.584", "H 2.045 0.073 -0.359", "H -1.351 1.901 1.548", "H -2.520 -0.312 -1.406", "H -0.754 3.047 -0.134", "H -0.396 -1.862 -1.186", "H 2.751 -3.151 -1.366", "H 1.695 -2.027 -1.558"], "the products' complex": ["O 1.749 -0.651 -0.914", "In 0.173 0.257 -2.186", "O 1.865 1.640 -2.996", "O -0.038 1.799 -0.637", "N -1.249 1.512 -3.417", "In -0.003 -0.511 2.427", "O 0.918 -1.891 1.086", "O -1.796 -0.534 1.291", "O 0.711 1.361 1.683", "F 1.444 -0.694 3.914", "O 0.425 -1.099 -3.749", "O -1.016 -2.248 3.647", "O -1.484 -0.789 -1.169", "O -1.225 0.751 3.992", "H 2.306 -1.257 -1.427", "H 2.283 1.280 -3.796", "H 0.320 1.605 0.355", "H 0.321 2.658 -0.905", "H -1.358 1.138 -4.364", "H 1.662 -2.338 1.515", "H -2.335 0.249 1.474", "H 1.677 1.405 1.740", "H -0.930 2.481 -3.509", "H -1.553 -2.829 3.084", "H 2.591 1.764 -2.361", "H 1.033 -1.802 -3.475", "H -2.182 1.541 -2.995", "H -0.375 -2.834 4.083", "H 1.410 -1.197 -0.069", "H -1.605 -0.667 -0.122", "H -1.478 -1.744 -1.340", "H -0.689 1.437 4.423", "H -1.572 0.206 4.718"]}, "run_times": ["search by a learned potential (OrbMol-v2) plus a model of solvation (33 atoms): 920 s on 32 vCPUs (AMD EPYC).", "convergence of saddles, with the descents to their ends, by B3LYP-D4 in C-PCM water, in PySCF, 4 runs (33 atoms): 781 to 1,130 s each on 16 vCPUs (AMD EPYC, Intel Xeon).", "relaxation of the lowest candidates by B3LYP-D4 in C-PCM water, in PySCF, 7 runs (33 atoms): 369 to 880 s each on 16 vCPUs (AMD EPYC, Intel Xeon).", "search by a learned potential (OrbMol-v2) plus a model of solvation, 10 runs (11 to 33 atoms): 42 to 2,171 s each on 16 vCPUs (AMD EPYC, Intel Xeon).", "vibrations by B3LYP-D4 in C-PCM water, in PySCF, 8 runs (33 atoms): 1,151 to 2,070 s each on 32 vCPUs (AMD EPYC, Intel Xeon).", "def2-TZVPD single points in PySCF, in four functionals in SMD water, and in ωB97M-V also in C-PCM and a vacuum, 11 runs (33 atoms): 1,120 to 1,551 s each on 8 vCPUs (AMD EPYC, Intel Xeon).", "relaxation of the lowest candidates by B3LYP-D4 in C-PCM water, in PySCF (18 atoms): 247 s on 8 vCPUs (AMD EPYC).", "vibrations by B3LYP-D4 in C-PCM water, in PySCF (18 atoms): 403 s on 16 vCPUs (AMD EPYC).", "relaxation of the lowest candidates by B3LYP-D4 in C-PCM water, in PySCF, 9 runs (2 to 15 atoms): 12 to 165 s each on 4 vCPUs (AMD EPYC, Intel Xeon).", "vibrations by B3LYP-D4 in C-PCM water, in PySCF, 4 runs (2 to 15 atoms): 7 to 311 s each on 4 vCPUs (AMD EPYC).", "search by a learned potential (OrbMol-v2) plus a model of solvation, 2 runs (2 to 9 atoms): 11 to 129 s each on 4 vCPUs (AMD EPYC).", "def2-TZVPD single points in PySCF, in four functionals in SMD water, and in ωB97M-V also in C-PCM and a vacuum, 5 runs (2 to 18 atoms): 11 to 525 s each on 4 vCPUs (AMD EPYC, Intel Xeon)."]}